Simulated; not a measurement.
{"formula": "K3NaH4", "space_group": "Cmmm", "property": "Bader charges", "method": {"name": "r²SCAN, with Bader's analysis of the density", "program": "our DFT code", "known_error": "In our tests on over 100 crystals, our DFT code's and VASP's mean charges of an element differed by 0.01 e in the median, and by about 0.3 e at most, in perchlorates, where our DFT code's match a calculation with all the electrons."}, "notes": ["A Bader charge is not an oxidation state: in a salt it's usually smaller, and in an alloy it also counts how the atoms share the space.", "Our own script averages the atoms' charges, and gives any maximum of the density on a bond between two like atoms of a non-metal or metalloid to those atoms.", "The remaining notes are on the crystal's structure and ground state.", "The gap in r²SCAN is typically 20 to 30% too narrow, by our tests."], "structure": {"cell": {"a": 7.746, "b": 10.899, "c": 3.865}, "sites": [["K", "2a", 0, 0, 0], ["K", "4f", 0.25, 0.25, 0.5], ["Na", "2b", 0.5, 0, 0], ["H", "4h", 0.2663, 0, 0.5], ["H", "4i", 0, 0.2621, 0]], "relaxed_in": "r²SCAN", "starting_structure": "a calculated one from the Alexandria database"}, "values": {"mean_charges_e": {"K": 0.77, "Na": 0.85, "H": -0.79}, "mean_basin_volumes_Å3": {"K": 23.1, "Na": 11.6, "H": 20.6}}, "ground_state": {"method": "r²SCAN", "program": "our DFT code", "energy_above_hull_meV_per_atom": 30, "magnetic_order": "none"}, "run_times": {"this_property": ["Our DFT code, r²SCAN single point with Bader charges (8 atoms, 240 k-points): 12 s on 4 vCPUs (Intel Xeon)."]}}